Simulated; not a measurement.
{"formula": "Ce2PuO4Te", "space_group": "P4/mmm", "property": "magnetic ground state among collinear orders", "method": {"name": "r²SCAN+U (U = 1 eV on Ce)", "program": "dft", "known_error": "On oxides and halides of Ce and uranium we have tested it on only two measured magnets, which are too few to give its error."}, "notes": ["The moments are spins alone, and a site's is that within a sphere whose radius is about 0.4 of its atom's shortest bond.", "The values with spin–orbit coupling rest on a further run, with no atom moved and the spins started along c. All the others leave it out. A small change in Ce's spin doesn't show that the coupling matters little.", "The polarisation is averaged over about 0.1 eV.", "A partly filled 5f shell has several states in r²SCAN, and a calculation can end in one that is up to 0.1 eV per atom above the lowest, with another gap and another ranking of the magnetic orders.", "The moments on plutonium are the spins alone, without the orbital moment, which opposes the spin and is usually as large or larger. The real moments on plutonium, and their order, may be quite different, or they may vanish."], "caution": "Some of these results are doubtful; see the notes after them.", "structure": {"cell": {"a": 3.965, "c": 9.273}, "sites": [["Ce", "2g", 0, 0, 0.2745], ["Pu", "1c", 0.5, 0.5, 0], ["O", "4i", 0, 0.5, 0.1469], ["Te", "1d", 0.5, 0.5, 0.5]], "relaxed_in": "r²SCAN+U (U = 1 eV on Ce)", "starting_structure": "a calculated one from the Alexandria database"}, "values": {"magnetic_order": "ferromagnetic", "kind_of_order_is_decided_in_this_method": true, "net_moment_μB_per_formula_unit": 6.0, "magnetisation_T": 0.48, "site_moments_μB": {"Ce": 0.79, "Pu": 3.95, "O": -0.03}, "spin_polarisation_at_fermi_level_percent": 100, "whole_band_gap_of_the_insulating_spin_eV": 1.92, "with_spin_orbit": {"sizes_of_spin_moments_μB": {"Ce": 0.79, "Pu": 3.75}, "net_spin_moment_μB_per_formula_unit": 5.82}, "without_it_on_the_same_k_points": {"sizes_of_spin_moments_μB": {"Ce": 0.79, "Pu": 3.95}, "net_spin_moment_μB_per_formula_unit": 6.0}, "list_of_orders": [{"order": "parallel spins", "energy_meV_per_magnetic_atom": 0}, {"order": "spins opposed in half of the Pu–Pu pairs at 3.97 Å and none of the Ce–Ce pairs at 4.18 Å", "energy_meV_per_magnetic_atom": 0.8}, {"order": "spins opposed in half of the Pu–Pu pairs at 3.97 Å and all of the Ce–Ce pairs at 4.18 Å", "energy_meV_per_magnetic_atom": 1.9}, {"order": "spins opposed in all of the Pu–Pu pairs at 3.97 Å and all of the Ce–Ce pairs at 4.18 Å", "energy_meV_per_magnetic_atom": 3.5}, {"order": "Ce opposed to Pu", "energy_meV_per_magnetic_atom": 10.7}]}, "ground_state": {"method": "r²SCAN+U", "program": "dft", "energy_above_hull_meV_per_atom": 19}, "notes_on_the_results": {"notes": ["By their coarse meshes of k-points, the list's energies can be several meV off.", "This is the lowest state found from 18 collinear starts. The list's distances and energies, per Ce or Pu atom, are from rougher runs with fewer k-points, on the structure relaxed from parallel spins. With the two compared states relaxed and with the full k-points, the best other state lies 9.9 meV per Ce or Pu atom higher. The list leaves out further states, from +3.5 up.", "An order of the f orbitals shifts atoms by up to 0.02 Å, which is averaged out in the structure that is given. Before that averaging, Ce has 4 O (1 at 2.28 and 3 at 2.32 Å); Pu has 8 O (2 at 2.39, 2 at 2.40 and 4 at 2.41 Å).", "The electrons with a U may settle in several states, and this is the lowest that a search found in this cell. The orbitals with a U have less symmetry than the starting structure, and the atoms were free to follow. The moment on Ce is the spin alone, without the orbital moment, which opposes the spin and is usually larger.", "It is a half-metal, with its gap in the minority spin. r²SCAN puts the filled 5f levels of plutonium too high and the empty ones too low, which can close a gap, and then makes its magnetic order and spin polarisation unreliable. Such salts are usually insulators, so the real crystal may well have a gap."]}}